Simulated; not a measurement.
{"formula": "Fr2EuAgF6", "space_group": "Fm-3m", "property": "electric field gradients and quadrupole couplings", "method": {"name": "r²SCAN", "program": "dft", "known_error": "In our tests on 74 crystals, none a known magnet or with a U, 83 quadrupole couplings lay typically 10% from the measured ones, but small ones can be far off, and in four salts with nearly degenerate d orbitals Fe's Mössbauer splittings were mostly 1.6 to 3 times too large."}, "notes": ["The gradients are for atoms at rest. Vzz is the tensor's principal value of largest size.", "Spin–orbit coupling is left out, which can move the gradients at and beside Eu. In our tests it moved some heavy elements' by next to nothing, and Bi's in Bi₂Se₃ by over half.", "We haven't compared a gradient at Fr with measurement, so the known error doesn't cover it.", "The gradients are those of the magnetic state, whose order, uneven filling of the orbitals or slight distortion can give a site a gradient or an asymmetry that the structure's symmetry forbids. Where it makes a site's atoms differ, the largest is given.", "The remaining notes are on the crystal's structure and ground state.", "Nearly all the compounds of Fr from which the hull is built are copies of like elements' compounds, so a missing competing phase is likelier than usual.", "r²SCAN puts Eu's filled 4f levels too high, which narrows the gap of a compound of divalent Eu or closes it, and its volume can be 5% too small. It also binds trivalent Eu too weakly, by about 0.6 eV for each Eu atom beyond its usual error, in our test against measurement.", "Beside the open 4f shell of trivalent Ce, Eu or Yb, the gap in r²SCAN usually opens at the 4f levels, and was 4 to 8 times too narrow in our tests on five oxides.", "r²SCAN can choose the wrong magnetic order, or give one to a crystal that really has none."], "caution": "The crystal's structure or ground state is in some doubt; see the notes after the results.", "structure": {"cell": {"a": 9.35}, "sites": [["Fr", "8c", 0.25, 0.25, 0.25], ["Ag", "4a", 0, 0, 0], ["Eu", "4b", 0.5, 0.5, 0.5], ["F", "24e", 0.2608, 0, 0]], "relaxed_in": "r²SCAN", "starting_structure": "a guess, made by putting other elements into another crystal's structure, with its cell estimated from like compounds, by learned potentials and a fit to DFT's volumes"}, "values": {"sites": {"Fr": {"Vzz_1e21_V_per_m2": -0.01, "asymmetry": 0.3}, "Ag": {"Vzz_1e21_V_per_m2": -0.63, "asymmetry": 0.1}, "Eu": {"Vzz_1e21_V_per_m2": null}, "F": {"Vzz_1e21_V_per_m2": 3.3, "asymmetry": 0.06, "Vzz_axis": "along its bonds to Ag and Eu"}}}, "ground_state": {"method": "r²SCAN", "program": "dft", "energy_above_hull_meV_per_atom": 0, "magnetic_order": "antiferromagnetic", "kind_of_order_is_decided_in_this_method": false}, "notes_on_the_results": {"notes": ["In 10²¹ V/m², Vzz comes out as +2.49 (asymmetry 0.04) at Eu. That isn't given as a value, since the f shell isn't half full, and this calculation can't be relied on for which of its orbitals are filled.", "Among the atoms of F, Vzz lies along 3 different directions.", "By Löwdin's projections, F's p orbital along the axis of Vzz holds 1.86 electrons, and the two across it 1.91 each on average. These counts move charge from anions to cations, so they compare only between sites with like neighbours, and to about 0.03 electron. In our tests an imbalance of under 0.2 electron followed the gradient poorly.", "The remaining notes are on the crystal's structure and ground state.", "Its Eu has a moment of about 6 μB, which marks it as trivalent, or nearly so. The real trivalent ion has no moment in its ground state, since its orbital moment, which is left out here, cancels its spin. r²SCAN also puts its one empty majority-spin 4f level at or just above the Fermi level, which closes any real gap or makes it far too narrow.", "The magnetic order is undecided, since the lowest states are too close to rank with confidence.", "A distortion to a lower symmetry strains the crystal by up to 0.4% and shifts atoms by up to 0.03 Å, which is averaged out in the structure that is given."]}, "run_times": {"this_property": ["r²SCAN single point with electric field gradients (20 atoms, 96 k-points, spin-polarised): 24 s on 16 vCPUs (AMD EPYC).", "r²SCAN single point (20 atoms, 96 k-points, spin-polarised): 29 s on 16 vCPUs (AMD EPYC).", "Together these used 14 vCPU-minutes."]}}